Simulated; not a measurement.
{"material": "amorphous SiO₂/largely crystalline HfO₂ with an oxide layer of 75% Ta and 25% Sr", "family": "dipole layers between amorphous silica and largely crystalline hafnia", "design": {"dopant": "Ta", "codopant": "Sr", "share": 25}, "added_cations_1e14_per_cm2": {"Sr": 1.81, "Ta": 5.44}, "method": "Learned potentials made this structure. NEP89 quenched the two films, and PET-MAD relaxed them, and then, with every mass set to 25 u, melted the middle of the stack at 5000 K, held it at 3200 K for 4.5 ps, cooled it to 1400 K in 9 ps and then to 100 K, and relaxed it. r²SCAN at 500 eV (PAW, Γ point, dipole correction) then relaxed it for up to 12 steps, towards 0.12 eV/Å. Atoms tagged 0 stayed where the potentials put them, and those tagged 2 moved as one body. The undoped stacks' and crystalline oxides' values were calculated beforehand in the DFT code, with the same PAW files. A threshold shift is the vacuum step of a blank, which is the same stack with a layer of HfO₂, less this stack's.", "check_against_measurements": "This method missed its check: for six elements, differences between mean shifts were 0.32 V off, where 0.25 was allowed and predicting no change gives 0.44. That supports a large change's direction, and not its size. The other quantities are unchecked. Measured with Sr alone, in other stacks: the most negative of five caps of unknown dose (Kirsch et al., Applied Physics Letters, 2008), whose shifts were 0.25 to 0.6 V in size (Sivasubramani et al., VLSI Symposium 2007).", "limits": "There is no silicon channel, gate metal or fixed charge, and the layer was put at the interface by hand. The potentials have no explicit long-range electrostatics. PET-MAD's energies favour large dipoles more than r²SCAN's do, so it probably exaggerates differences between layers. The slab's free faces can set its gap. The melt's height is fixed by an assumed volume for each oxide, which the added thickness mostly repeats.", "note": "This is one small glass. Its step scatters from glass to glass by 0.6 to 1.2 V, depending on the layer, so only the mean of many is a prediction. A state's shares are as the DFT code divides it among the atoms, and another division would give other shares.", "zero_of_the_shifts": "The blank only adds HfO₂ to HfO₂, which should shift nothing, yet its vacuum step lies 0.26 ± 0.05 V from that of the stack with no layer, for an unknown cause. So the zero of these shifts is unsure by about that much, and those from the blank were mostly more negative than the measured ones.", "threshold_shift_of_all_cells_V": {"mean": -0.465, "standard_error": 0.065, "cells": 127, "mean_from_the_stack_with_no_layer": -0.205}, "r2SCAN": {"vacuum_step_hafnia_less_silica_eV": -1.339, "slab_gap_eV": 3.511, "highest_filled_state_shares": {"O": 0.94, "Si": 0.05, "Hf": 0.0, "Ta": 0.0, "Sr": 0.01}, "lowest_empty_state_shares": {"O": 0.35, "Si": 0.01, "Hf": 0.11, "Ta": 0.53, "Sr": 0.0}, "threshold_shift_V": -0.491, "largest_force_left_eV_per_angstrom": 0.094, "dopants": {"Sr": {"effective_coordination_number": 4.88, "oxygen_bond_angstrom": 2.519, "share_of_its_oxygens_on_Si": 0.5, "share_of_its_oxygens_on_Hf": 0.3}, "Ta": {"effective_coordination_number": 4.98, "oxygen_bond_angstrom": 1.931, "share_of_its_oxygens_on_Si": 0.22, "share_of_its_oxygens_on_Hf": 0.63}}, "Si_O_Si_bridges": 42, "oxygens_on_one_Si": 12, "O_O_bonds": 0}, "structure_from_the_learned_potentials": {"cell_angstrom": [10.5, 10.5, 29.0], "elements": "O O Si O O Si O O O O Si Si O Si O O Si Si Si O Si O O O Si Si O O O O Si Si O O O O Si O O O O O Si O Si Si O Si O O O O Si O O O O O O O O Si O Si Si Si O O Si O O O O O Hf O O O O O O Hf Hf Hf Hf O Hf Hf O O O O O O O Hf O Hf O O O O O O Hf O Hf Hf O O Hf O Hf O O O O O Hf Hf Hf O O Hf O O O Hf O O O Hf Hf O O Hf O O O O Hf Hf O O Ta O O O O O O O O O O Ta Ta O O Ta O O Ta Sr O Sr Ta O O", "tags": "1001110011011110011100101001010001101000000101000011000101100111111101012112212121111221111122222121122112221122212211111111222211122122121122221111111111111111111111111", "positions_angstrom": [[8.176, 2.915, 12.283], [4.109, 6.675, 7.167], [1.584, 4.051, 7.69], [9.303, 10.488, 11.51], [6.695, 4.09, 10.592], [0.714, 4.497, 10.742], [2.352, 7.379, 5.414], [8.678, 5.124, 7.308], [4.667, 1.111, 10.176], [8.793, 3.233, 9.393], [1.629, 8.667, 6.135], [7.819, 2.926, 10.65], [1.304, 0.424, 11.824], [1.999, 8.502, 9.342], [6.843, 9.502, 11.968], [1.655, 8.47, 7.761], [7.398, 9.168, 8.223], [1.745, 1.786, 11.072], [7.805, 10.39, 10.971], [3.738, 6.968, 12.324], [3.836, 0.393, 5.992], [2.869, 3.189, 7.222], [4.478, 0.202, 12.686], [0.127, 3.354, 7.526], [3.066, 6.076, 11.067], [7.943, 5.652, 5.943], [7.91, 9.407, 5.123], [0.691, 8.955, 10.212], [6.96, 10.434, 7.303], [3.228, 9.539, 9.53], [5.672, 6.67, 7.587], [6.789, 10.482, 5.682], [5.194, 10.15, 5.442], [2.161, 1.424, 9.518], [3.062, 2.31, 11.847], [5.534, 3.272, 6.349], [0.239, 9.747, 11.564], [0.074, 8.82, 5.647], [6.182, 8.06, 8.283], [6.534, 6.389, 6.256], [7.602, 4.289, 5.071], [2.514, 9.981, 5.74], [3.943, 3.288, 5.993], [4.825, 8.497, 13.93], [9.007, 8.393, 5.849], [4.462, 1.5, 11.764], [3.984, 0.674, 7.598], [2.973, 6.073, 6.161], [8.116, 2.613, 6.974], [3.692, 1.853, 5.238], [9.067, 3.425, 17.959], [1.508, 4.458, 9.284], [9.042, 3.619, 7.822], [3.614, 4.779, 5.339], [7.008, 1.477, 5.038], [6.116, 6.728, 10.901], [8.846, 6.849, 5.296], [2.564, 7.1, 9.921], [6.691, 3.112, 16.891], [8.65, 8.45, 7.448], [5.913, 5.393, 8.555], [3.522, 0.587, 9.147], [7.323, 1.367, 10.525], [8.27, 3.544, 16.518], [6.856, 2.682, 13.301], [5.766, 5.311, 10.159], [9.846, 5.194, 11.085], [5.55, 2.534, 12.352], [7.038, 2.917, 5.808], [7.882, 9.477, 9.672], [1.665, 5.462, 6.912], [6.804, 1.263, 14.217], [0.678, 5.994, 23.956], [3.861, 5.935, 20.088], [2.948, 4.075, 19.716], [8.319, 7.735, 21.947], [5.598, 0.739, 22.142], [7.124, 7.041, 13.41], [8.363, 2.483, 23.901], [2.194, 10.177, 18.519], [0.673, 2.494, 23.961], [5.026, 10.485, 14.612], [3.14, 7.839, 19.807], [5.849, 9.587, 17.75], [5.565, 6.127, 18.497], [0.671, 9.496, 23.962], [7.071, 4.234, 23.528], [8.16, 7.689, 19.75], [9.632, 9.387, 20.253], [4.41, 7.816, 18.305], [6.292, 5.888, 16.551], [1.334, 4.359, 18.684], [8.319, 4.232, 21.943], [8.363, 9.48, 23.907], [5.598, 4.239, 22.138], [1.821, 7.745, 23.533], [0.348, 0.742, 22.145], [2.466, 0.148, 16.38], [3.068, 7.75, 21.946], [4.125, 9.506, 20.363], [4.779, 0.95, 18.363], [8.318, 0.731, 21.949], [5.598, 7.742, 22.14], [9.256, 7.468, 15.311], [0.458, 2.546, 18.42], [0.346, 7.744, 22.146], [4.483, 2.49, 22.428], [7.069, 7.735, 23.531], [2.255, 9.247, 14.68], [7.018, 2.123, 19.918], [1.819, 0.744, 23.536], [8.368, 5.979, 23.902], [9.734, 2.489, 22.43], [9.592, 2.579, 20.26], [5.922, 2.488, 23.956], [3.114, 9.496, 23.906], [4.388, 2.564, 20.258], [8.407, 5.887, 18.294], [8.462, 4.325, 19.819], [8.11, 0.596, 15.748], [8.322, 0.588, 19.696], [1.498, 1.812, 16.926], [1.262, 7.832, 19.286], [3.311, 0.783, 19.819], [3.069, 4.242, 21.942], [3.119, 5.994, 23.897], [3.116, 2.497, 23.904], [9.736, 5.988, 22.43], [1.875, 5.22, 11.697], [3.686, 6.267, 15.272], [1.222, 6.931, 14.292], [9.732, 9.491, 22.433], [7.068, 0.734, 23.533], [4.326, 4.028, 18.126], [5.925, 5.988, 23.952], [4.486, 5.991, 22.424], [4.233, 9.676, 16.477], [0.348, 4.239, 22.144], [9.405, 6.011, 20.411], [7.049, 9.536, 19.691], [1.824, 4.242, 23.531], [4.482, 9.492, 22.431], [5.921, 9.487, 23.959], [3.069, 0.748, 21.949], [0.18, 8.607, 14.75], [6.748, 3.978, 14.185], [6.888, 7.843, 17.819], [6.543, 6.665, 20.1], [8.903, 2.402, 15.598], [0.154, 8.76, 12.833], [9.303, 8.202, 17.927], [3.758, 1.353, 15.263], [4.214, 5.073, 10.534], [0.791, 9.246, 16.595], [8.644, 4.978, 15.861], [5.812, 2.643, 18.599], [0.259, 9.238, 18.492], [6.602, 9.728, 15.799], [9.994, 0.583, 18.419], [3.029, 7.468, 14.154], [1.885, 2.195, 19.842], [7.397, 0.647, 17.729], [5.942, 7.884, 12.434], [4.717, 4.068, 15.487], [6.507, 4.364, 19.255], [8.888, 5.298, 13.272], [8.051, 6.676, 16.674], [0.612, 2.904, 11.168], [9.544, 10.145, 14.863]]}, "structure_after_r2SCAN": {"cell_angstrom": [10.5, 10.5, 29.0], "elements": "O O Si O O Si O O O O Si Si O Si O O Si Si Si O Si O O O Si Si O O O O Si Si O O O O Si O O O O O Si O Si Si O Si O O O O Si O O O O O O O O Si O Si Si Si O O Si O O O O O Hf O O O O O O Hf Hf Hf Hf O Hf Hf O O O O O O O Hf O Hf O O O O O O Hf O Hf Hf O O Hf O Hf O O O O O Hf Hf Hf O O Hf O O O Hf O O O Hf Hf O O Hf O O O O Hf Hf O O Ta O O O O O O O O O O Ta Ta O O Ta O O Ta Sr O Sr Ta O O", "tags": "1001110011011110011100101001010001101000000101000011000101100111111101012112212121111221111122222121122112221122212211111111222211122122121122221111111111111111111111111", "positions_angstrom": [[8.344, 3.008, 12.212], [4.109, 6.675, 7.167], [1.584, 4.051, 7.69], [9.49, 10.416, 11.494], [6.712, 3.977, 10.486], [0.839, 4.547, 10.728], [2.352, 7.379, 5.414], [8.678, 5.124, 7.308], [4.789, 1.148, 10.163], [8.877, 3.213, 9.382], [1.629, 8.667, 6.135], [7.906, 2.907, 10.621], [1.46, 0.476, 11.848], [2.114, 8.515, 9.32], [7.101, 9.479, 12.042], [1.655, 8.47, 7.761], [7.398, 9.168, 8.223], [1.906, 1.846, 11.122], [7.987, 10.356, 10.981], [3.935, 6.987, 12.351], [3.836, 0.393, 5.992], [2.869, 3.189, 7.222], [4.754, 0.195, 12.651], [0.127, 3.354, 7.526], [3.2, 6.138, 11.104], [7.943, 5.652, 5.943], [7.91, 9.407, 5.123], [0.836, 8.965, 10.218], [6.96, 10.434, 7.303], [3.321, 9.572, 9.51], [5.672, 6.67, 7.587], [6.789, 10.482, 5.682], [5.194, 10.15, 5.442], [2.278, 1.489, 9.561], [3.242, 2.316, 11.897], [5.534, 3.272, 6.349], [0.457, 9.753, 11.582], [0.074, 8.82, 5.647], [6.182, 8.06, 8.283], [6.534, 6.389, 6.256], [7.602, 4.289, 5.071], [2.514, 9.981, 5.74], [3.943, 3.288, 5.993], [5.245, 8.486, 13.945], [9.007, 8.393, 5.849], [4.648, 1.519, 11.769], [3.984, 0.674, 7.598], [2.973, 6.073, 6.161], [8.116, 2.613, 6.974], [3.692, 1.853, 5.238], [9.714, 3.576, 17.906], [1.599, 4.456, 9.274], [9.042, 3.619, 7.822], [3.614, 4.779, 5.339], [7.008, 1.477, 5.038], [6.334, 6.633, 10.929], [8.846, 6.849, 5.296], [2.735, 7.139, 9.919], [7.28, 3.225, 16.938], [8.65, 8.45, 7.448], [5.913, 5.393, 8.555], [3.611, 0.627, 9.164], [7.473, 1.33, 10.587], [8.845, 3.651, 16.511], [7.067, 2.767, 13.265], [5.849, 5.274, 10.158], [9.955, 5.233, 10.995], [5.724, 2.565, 12.384], [7.038, 2.917, 5.808], [7.908, 9.47, 9.668], [1.665, 5.462, 6.912], [7.18, 1.354, 14.143], [1.374, 6.252, 23.962], [4.517, 6.204, 20.095], [3.556, 4.338, 19.762], [9.014, 7.993, 21.953], [6.293, 0.998, 22.148], [7.538, 7.023, 13.389], [9.058, 2.742, 23.907], [2.891, 10.378, 18.533], [1.368, 2.752, 23.967], [5.478, 10.536, 14.536], [3.809, 8.12, 19.82], [6.485, 9.761, 17.691], [6.168, 6.351, 18.548], [1.366, 9.755, 23.968], [7.766, 4.493, 23.535], [8.83, 7.906, 19.765], [10.3, 9.611, 20.283], [5.09, 8.084, 18.324], [6.824, 6.026, 16.612], [1.96, 4.62, 18.73], [9.014, 4.491, 21.949], [9.058, 9.738, 23.913], [6.293, 4.498, 22.145], [2.516, 8.003, 23.539], [1.043, 1.0, 22.151], [3.022, 0.34, 16.373], [3.764, 8.009, 21.952], [4.815, 9.767, 20.382], [5.519, 1.164, 18.371], [9.014, 0.99, 21.955], [6.293, 8.001, 22.147], [9.721, 7.711, 15.376], [1.124, 2.784, 18.446], [1.041, 8.003, 22.152], [5.178, 2.748, 22.434], [7.764, 7.993, 23.538], [2.748, 9.345, 14.674], [7.745, 2.334, 19.809], [2.514, 1.003, 23.542], [9.063, 6.237, 23.908], [10.429, 2.747, 22.436], [10.31, 2.874, 20.268], [6.617, 2.746, 23.962], [3.809, 9.754, 23.912], [5.064, 2.815, 20.276], [9.078, 6.044, 18.272], [9.152, 4.554, 19.81], [8.606, 0.716, 15.605], [8.987, 0.768, 19.649], [2.193, 2.06, 16.964], [1.94, 8.06, 19.33], [4.008, 1.015, 19.799], [3.764, 4.501, 21.949], [3.814, 6.253, 23.903], [3.812, 2.756, 23.91], [10.431, 6.247, 22.436], [1.959, 5.322, 11.694], [4.109, 6.334, 15.348], [1.631, 7.044, 14.425], [10.427, 9.75, 22.439], [7.763, 0.993, 23.539], [4.927, 4.306, 18.182], [6.62, 6.246, 23.959], [5.181, 6.25, 22.43], [4.782, 9.879, 16.479], [1.043, 4.498, 22.151], [10.085, 6.243, 20.41], [7.713, 9.746, 19.694], [2.519, 4.5, 23.537], [5.177, 9.75, 22.437], [6.616, 9.746, 23.965], [3.764, 1.007, 21.955], [0.688, 8.778, 14.773], [7.009, 4.064, 14.15], [7.546, 8.029, 17.81], [7.21, 6.891, 20.108], [9.383, 2.541, 15.5], [0.532, 8.766, 12.852], [9.986, 8.384, 18.013], [4.265, 1.463, 15.162], [4.31, 5.084, 10.594], [1.326, 9.51, 16.613], [9.12, 5.09, 15.813], [6.404, 2.945, 18.67], [0.912, 9.442, 18.531], [7.109, 9.836, 15.709], [10.753, 0.824, 18.536], [3.44, 7.514, 14.209], [2.589, 2.439, 19.836], [8.213, 0.618, 17.607], [6.292, 7.813, 12.452], [5.116, 4.171, 15.592], [7.174, 4.605, 19.293], [9.209, 5.258, 13.243], [8.594, 6.79, 16.672], [0.788, 2.98, 11.248], [10.11, 10.35, 14.763]]}, "run_times": ["melt and quench of 2 cells with the learned potential PET-MAD, 64 runs (169 atoms): 2,132 to 3,980 s each on 4 vCPUs (AMD EPYC, Intel Xeon).", "r²SCAN relaxation, 128 runs (169 atoms): 130 to 752 s each on 16 vCPUs (AMD EPYC, Intel Xeon).", "HSE06 single point, 4 runs (169 atoms): 419 to 652 s each on 16 vCPUs (AMD EPYC)."]}